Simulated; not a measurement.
{"formula": "CsSnPS4", "space_group": "Pnma", "property": "band gap", "method": {"name": "HSE06, without phonons or spin–orbit coupling, but for the values that name the coupling", "program": "dft", "known_error": "In our tests on 150 semiconductors to which it gave 1 to 4 eV, HSE06 missed the measured gap by 0.3 eV on average, and was up to about 1 eV too narrow in ionic ones."}, "notes": ["HSE06's band edges were sought on its k-mesh, at points where the ground state's bands lie at or near their edges, and where its own levels pointed to a narrower gap. So a place that symmetry doesn't fix is usually taken from those bands, and is only rough.", "The change that spin–orbit coupling makes to the gap is from HSE06 made self-consistent with it.", "Coordinates of k are in the reciprocal axes of the conventional cell."], "caution": "The crystal's structure or ground state is in some doubt; see the notes after the results.", "structure": {"cell": {"a": 18.311, "b": 6.667, "c": 6.194}, "sites": [["Cs", "4c", 0.204, 0.25, 0.1156], ["Sn", "4c", 0.5009, 0.25, 0.7867], ["P", "4c", 0.4043, 0.25, 0.3093], ["S", "4c", 0.0169, 0.25, 0.1445], ["S", "4c", 0.3522, 0.25, 0.5955], ["S", "8d", 0.1217, 0.4992, 0.6351]], "relaxed_in": "r²SCAN+rVV10", "starting_structure": "a calculated one from the Materials Project"}, "values": {"band_gap_eV": 2.57, "gap_type": "indirect", "valence_top_at": "near k = (0.44, 0.22, 0.5)", "conduction_bottom_at": "zone-boundary point k = (0, 0, 0.5)", "least_direct_gap_eV": 2.61, "least_direct_gap_at": "zone-boundary point k = (0, 0, 0.5)", "band_gap_with_spin_orbit_eV": 2.55, "least_direct_gap_with_spin_orbit_eV": 2.59}, "ground_state": {"method": "r²SCAN+rVV10", "program": "dft", "energy_above_hull_meV_per_atom": 16, "band_gap_eV": 2.11, "band_gap_with_spin_orbit_eV": 2.09, "magnetic_order": "none"}, "notes_on_the_results": {"notes": ["At their nearest, the two edges' k-points lie 0.25 Å⁻¹ apart.", "The remaining notes are on the crystal's structure and ground state.", "The crystal's relaxation moved far from the starting structure."]}, "run_times": {"this_property": ["HSE06 single point with band energies (28 atoms, 12 k-points, bands at 7 k-points): 38 s on 32 vCPUs (AMD EPYC).", "HSE06 single point with band energies (28 atoms, 9 k-points, bands at 2 k-points): 28 s on 16 vCPUs (AMD EPYC).", "HSE06+SOC single point with band energies (28 atoms, 9 k-points, bands at 2 k-points): 8.0 min on 8 vCPUs (AMD EPYC).", "Together these used 91 vCPU-minutes."]}}